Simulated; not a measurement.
{"material": "YAg", "space_group": "Pm-3m (221)", "method": "Plane-wave PAW DFT in our DFT code, on a perfect, fully ordered crystal, which may really be disordered, or stable only at another pressure or temperature. The main method, r²SCAN, relaxed it at 0 K within its space group, and searched its primitive cell for a lower electronic or magnetic state. Its Fermi surface is in r²SCAN, PBEsol, LAK (the meta-GGA of Lebeda, Aschebrock and Kümmel), HSE06 and r²SCAN with spin–orbit coupling, all from that structure and any moments, with no further search. Spin–orbit coupling is left out unless it's named. The interpolated bands were cut into sheets at a row of energies, for a thermal mean at 295 K, and Chambers's formula was summed over the electrons' semiclassical orbits on them, without magnetic breakdown. Except in any section on phonons, the scattering isn't calculated. Every state is assumed to have either the same mean free path λ or the same relaxation time, whose size then cancels from the weak-field Hall coefficient.", "definitions": "The Hall tensor R is that of E = (R B) × J, and is negative for electrons. Its mean is a third of its trace. The Hall density is 1/|eR|, from that mean, and counts the carriers only for a single round pocket. ρλ is the resistivity times an equal path, and its mean is that of the mean conductivity. The Hall mobility is the size of the mean R over the mean resistivity, so in an anisotropic metal it mixes directions. It's left out where the anisotropy is extreme, or puts it above the mobility for every choice of axes. The ballistic conductance is per area of the named plane. x lies along a, y in the plane of a and b, and z at right angles to both.", "tests": "Our tests, as shares of a Hall tensor's largest component (or of 0.5e-10 m³/C, if that is more), for assumed scattering: in the main method, finer meshes and sheets moved about 4,000 metals' tensors at 0 K by a median 0.3%, about one in 100 by over 10%, and the worst by 56%. Our own sum over the triangles stands in for the orbits where the usual sheets failed, where ρλ differs over tenfold between directions, or where the tensors at 0 and 295 K lie very far apart. In PBEsol, VASP with BoltzTraP2 repeated 131 cells of up to 8 atoms within a median 2.5% for equal paths and 5% for equal times, though a tenth were over about 20% off, and the worst 73%. The finer settings moved the mean transverse magnetoresistance at 100 T nm by a median 0.3% of itself and up to 20%, where it's over 0.001%. HSE06's k-mesh is twice as coarse as the others', and neither it nor the phonons' meshes were tested.", "lab_check": "Our Hall coefficients missed their lab check, which was fixed beforehand for equal paths. In 15 nonmagnetic compounds at room temperature, two of them silicides and none an aluminide, the main method's differed from the measured ones by a median 59%, with one sign wrong, and 5 of 14 elements' signs were wrong too. For equal times the compounds' differed by 57%, with no sign wrong. With the phonons' own scattering they differed by 39%, with no sign wrong, in the 14 that gave a value. Most of the measurements are of films or were read off figures, and three doubtful ones were left out. Other studies of three of our worst misses, which we looked for only afterwards, differ from those used by up to tenfold and lie nearer to ours, so these figures may overstate our errors up to twofold.", "series": ["Crystals in Pm-3m with 1 Ag and 1 X in the primitive cell: Hall coefficients", "Crystals in Pm-3m with 1 Y and 1 X in the primitive cell: Hall coefficients"], "doubts": ["Some of these results are doubtful; see the notes after them."], "with_the_phonons'_scattering": {"method": "The linearised Boltzmann equation was solved at 295 K, at each functional's own 0 K lattice and without spin–orbit coupling, with harmonic phonons and their couplings from density-functional perturbation theory. It leaves out thermal expansion, anharmonicity, defects and all other scattering. The mean free path is ρλ over the resistivity, averaged over three axes.", "by_method": {"r²SCAN": {"Hall_coefficient_1e-10_m3_C": 1.18, "resistivity_uohm_cm": 17.5, "mean_free_path_nm": 7.17, "Hall_mobility_cm2_V_s": 6.8, "cell_lengths_A": [3.626, 3.626, 3.626]}, "PBEsol": {"Hall_coefficient_1e-10_m3_C": 1.8, "resistivity_uohm_cm": 17.2, "mean_free_path_nm": 7.23, "Hall_mobility_cm2_V_s": 10.0, "cell_lengths_A": [3.583, 3.583, 3.583]}, "RPBE": {"Hall_coefficient_1e-10_m3_C": 1.83, "resistivity_uohm_cm": 16.4, "mean_free_path_nm": 8.1, "Hall_mobility_cm2_V_s": 11.0, "cell_lengths_A": [3.688, 3.688, 3.688]}}, "the_resistivity's_lab_check": "This method missed its lab check. At room temperature the main method differed from the measured phonon-limited resistivities of 10 compounds by a factor of 1.6 on average (7 too low). Studies of one compound can differ by 70%. It differed from 16 less certain values, most of which include defects' resistance, by a factor of 1.9 on average (15 too low)."}, "Hall_coefficient_at_295_K_for_assumed_scattering_1e-10_m3_C": {"r²SCAN": {"equal_mean_free_paths": 1.16, "equal_relaxation_times": 1.0}, "PBEsol": {"equal_mean_free_paths": 1.44, "equal_relaxation_times": 1.48}, "LAK": {"equal_mean_free_paths": 1.02, "equal_relaxation_times": 0.819}, "HSE06": {"equal_mean_free_paths": 1.02, "equal_relaxation_times": 0.931}, "r²SCAN with spin–orbit coupling": {"equal_mean_free_paths": 1.14, "equal_relaxation_times": 0.968}}, "its_mean_for_equal_paths": {"sign": "All 5 methods with a value have it positive, though they share that assumption.", "range_across_methods_1e-10_m3_C": 0.42, "as_percent_of_their_mean_size": 36.0}, "from_that_mean": {"r²SCAN": {"sign": "as of holes", "Hall_density_1e22_per_cm3": 5.39, "Hall_density_per_atom": 1.28, "Hall_mobility_for_each_nm_of_path_cm2_V_s": 0.925}, "PBEsol": {"sign": "as of holes", "Hall_density_1e22_per_cm3": 4.33, "Hall_density_per_atom": 1.03, "Hall_mobility_for_each_nm_of_path_cm2_V_s": 1.12}, "LAK": {"sign": "as of holes", "Hall_density_1e22_per_cm3": 6.13, "Hall_density_per_atom": 1.46, "Hall_mobility_for_each_nm_of_path_cm2_V_s": 0.825}, "HSE06": {"sign": "as of holes", "Hall_density_1e22_per_cm3": 6.13, "Hall_density_per_atom": 1.46, "Hall_mobility_for_each_nm_of_path_cm2_V_s": 0.813}, "r²SCAN with spin–orbit coupling": {"sign": "as of holes", "Hall_density_1e22_per_cm3": 5.49, "Hall_density_per_atom": 1.31, "Hall_mobility_for_each_nm_of_path_cm2_V_s": 0.9}}, "by_band_in_r²SCAN_for_equal_paths": {"about": "The bands near the Fermi level, upwards in energy, but for those with next to no part. Two that a screw axis sticks together on a face of the zone count as one.", "bands": [{"percent_of_the_conductivity": 57.7, "part_of_the_mean_Hall_coefficient_1e-10_m3_C": 2.45}, {"percent_of_the_conductivity": 42.3, "part_of_the_mean_Hall_coefficient_1e-10_m3_C": -1.29}]}, "magnetoresistance": {"about": "The rise of the resistivity in a field, in % and to no finer than 0.001, for equal paths. It depends only on the field times the path. A mean is over fields and currents along x, y and z. These values have no lab check.", "transverse_mean": {"r²SCAN": {"100 T nm": 0.56, "1000 T nm": 19.0}, "PBEsol": {"100 T nm": 0.48, "1000 T nm": 19.0}, "LAK": {"100 T nm": 0.64, "1000 T nm": 19.0}, "HSE06": {"100 T nm": 0.64, "1000 T nm": 20.0}, "r²SCAN with spin–orbit coupling": {"100 T nm": 0.5, "1000 T nm": 19.0}}, "longitudinal_mean": {"r²SCAN": {"100 T nm": 0.17, "1000 T nm": 3.6}, "PBEsol": {"100 T nm": 0.14, "1000 T nm": 3.3}, "LAK": {"100 T nm": 0.22, "1000 T nm": 4.1}, "HSE06": {"100 T nm": 0.22, "1000 T nm": 4.2}, "r²SCAN with spin–orbit coupling": {"100 T nm": 0.14, "1000 T nm": 3.3}}}, "Fermi_surface": {"r²SCAN": {"rho_lambda_1e-16_ohm_m2": 12.5, "mean_speed_1e5_m_s": 6.61, "ballistic_conductance_1e15_S_m2": {"(001)": 0.542, "(110)": 0.6, "(111)": 0.616}}, "PBEsol": {"rho_lambda_1e-16_ohm_m2": 12.8, "mean_speed_1e5_m_s": 6.07, "ballistic_conductance_1e15_S_m2": {"(001)": 0.532, "(110)": 0.587, "(111)": 0.605}}, "LAK": {"rho_lambda_1e-16_ohm_m2": 12.3, "mean_speed_1e5_m_s": 6.59, "ballistic_conductance_1e15_S_m2": {"(001)": 0.549, "(110)": 0.608, "(111)": 0.625}}, "HSE06": {"rho_lambda_1e-16_ohm_m2": 12.5, "mean_speed_1e5_m_s": 7.57, "ballistic_conductance_1e15_S_m2": {"(001)": 0.54, "(110)": 0.6, "(111)": 0.617}}, "r²SCAN with spin–orbit coupling": {"rho_lambda_1e-16_ohm_m2": 12.6, "mean_speed_1e5_m_s": 6.58, "ballistic_conductance_1e15_S_m2": {"(001)": 0.539, "(110)": 0.594, "(111)": 0.612}}}, "at_0_K": {"Hall_coefficient_1e-10_m3_C": {"r²SCAN": {"equal_mean_free_paths": 1.16, "equal_relaxation_times": 1.01}}, "largest_change_of_a_component_with_finer_meshes_and_sheets_in_r²SCAN": {"equal_mean_free_paths": {"1e-10_m3_C": 0.001, "percent_of_the_largest_component": 0.1}, "equal_relaxation_times": {"1e-10_m3_C": 0.003, "percent_of_the_largest_component": 0.3}}}, "copper_calculated_likewise": {"Hall_coefficient_at_295_K_1e-10_m3_C": {"with_the_phonons'_scattering": {"r²SCAN": -0.399, "PBEsol": -0.389, "RPBE": -0.477}, "equal_mean_free_paths": {"r²SCAN": -0.357, "PBEsol": -0.358, "LAK": -0.35, "HSE06": -0.375}, "equal_relaxation_times": {"r²SCAN": -0.452, "PBEsol": -0.453, "LAK": -0.444, "HSE06": -0.472}}, "transverse_magnetoresistance_at_100_T_nm_percent": {"r²SCAN": 0.027, "PBEsol": 0.027, "LAK": 0.027, "HSE06": 0.028}}, "structure_in_r²SCAN": {"conventional_cell": {"lengths_A": [3.6256, 3.6256, 3.6256], "angles_deg": [90.0, 90.0, 90.0]}, "primitive_vectors_A": [[3.6256, 0.0, 0.0], [0.0, 3.6256, 0.0], [0.0, 0.0, 3.6256]], "fractional_sites": [["Y", 0.0, 0.0, 0.0], ["Ag", 0.5, 0.5, 0.5]]}, "notes_on_the_results": {"doubts": ["In HSE06 the program warned of a possible lower state, with a gap or unpaired spins, though true metals can get that warning too. None was searched for."]}, "run_times": ["r²SCAN relaxation of the crystal, with a search for lower electronic states, in our DFT code (2 atoms): 18 s on 32 vCPUs (Intel Xeon).", "r²SCAN Fermi sheets at 295 K, with their orbits in a magnetic field, in our DFT code (2 atoms): 51 s on 16 vCPUs (AMD EPYC).", "r²SCAN Fermi sheets at 0 K, with their orbits in a magnetic field, in our DFT code, 2 runs (2 atoms): 13 to 26 s each on 16 vCPUs (AMD EPYC 9755, Intel Xeon).", "PBEsol Fermi sheets at 295 K, with their orbits in a magnetic field, in our DFT code (2 atoms): 30 s on 16 vCPUs (AMD EPYC).", "LAK Fermi sheets at 295 K, with their orbits in a magnetic field, in our DFT code (2 atoms): 25 s on 16 vCPUs (AMD EPYC).", "HSE06 Fermi sheets at 295 K, with their orbits in a magnetic field, in our DFT code (2 atoms): 75 s on 16 vCPUs (Intel Xeon).", "r²SCAN with spin–orbit coupling Fermi sheets at 295 K, with their orbits in a magnetic field, in our DFT code (2 atoms): 71 s on 16 vCPUs (Intel Xeon).", "r²SCAN phonons and their Hall coefficient, in our DFT code (2 atoms): 166 s on 32 vCPUs (Intel Xeon).", "PBEsol relaxation of the crystal, with a search for lower electronic states, in our DFT code (2 atoms): 31 s on 32 vCPUs (Intel Xeon).", "PBEsol phonons and their Hall coefficient, in our DFT code (2 atoms): 56 s on 32 vCPUs (AMD EPYC).", "RPBE relaxation of the crystal, with a search for lower electronic states, in our DFT code (2 atoms): 17 s on 32 vCPUs (AMD EPYC).", "RPBE phonons and their Hall coefficient, in our DFT code (2 atoms): 93 s on 32 vCPUs (AMD EPYC)."]}